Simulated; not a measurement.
{"material": "amorphous SiO₂/largely crystalline HfO₂ with an oxide layer of 75% Be and 25% Th", "family": "dipole layers between amorphous silica and largely crystalline hafnia", "design": {"dopant": "Be", "codopant": "Th", "share": 25}, "added_cations_1e14_per_cm2": {"Be": 5.44, "Th": 1.81}, "method": "Learned potentials made this structure. NEP89 quenched the two films, and PET-MAD relaxed them, and then, with every mass set to 25 u, melted the middle of the stack at 5000 K, held it at 3200 K for 4.5 ps, cooled it to 1400 K in 9 ps and then to 100 K, and relaxed it. r²SCAN at 500 eV (PAW, Γ point, dipole correction) then relaxed it for up to 12 steps, towards 0.12 eV/Å. Atoms tagged 0 stayed where the potentials put them, and those tagged 2 moved as one body. The undoped stacks' and crystalline oxides' values were calculated beforehand in the DFT code, with the same PAW files. A threshold shift is the vacuum step of a blank, which is the same stack with a layer of HfO₂, less this stack's.", "check_against_measurements": "This method missed its check: for six elements, differences between mean shifts were 0.32 V off, where 0.25 was allowed and predicting no change gives 0.44. That supports a large change's direction, and not its size. The other quantities are unchecked. No measured shift was compared for Be. No measured shift was compared for Th.", "limits": "There is no silicon channel, gate metal or fixed charge, and the layer was put at the interface by hand. The potentials have no explicit long-range electrostatics. PET-MAD's energies favour large dipoles more than r²SCAN's do, so it probably exaggerates differences between layers. The slab's free faces can set its gap. The melt's height is fixed by an assumed volume for each oxide, which the added thickness mostly repeats.", "note": "This is one small glass. Its step scatters from glass to glass by 0.6 to 1.2 V, depending on the layer, so only the mean of many is a prediction. A state's shares are as the DFT code divides it among the atoms, and another division would give other shares.", "zero_of_the_shifts": "The blank only adds HfO₂ to HfO₂, which should shift nothing, yet its vacuum step lies 0.26 ± 0.05 V from that of the stack with no layer, for an unknown cause. So the zero of these shifts is unsure by about that much, and those from the blank were mostly more negative than the measured ones. This layer's mean shift is negative from the blank and positive from the stack with no layer, so the calculation doesn't show which way it moves a threshold.", "threshold_shift_of_all_cells_V": {"mean": -0.109, "standard_error": 0.065, "cells": 127, "mean_from_the_stack_with_no_layer": 0.157}, "r2SCAN": {"vacuum_step_hafnia_less_silica_eV": -1.979, "slab_gap_eV": 3.917, "highest_filled_state_shares": {"O": 0.94, "Si": 0.02, "Hf": 0.01, "Th": 0.02, "Be": 0.02}, "lowest_empty_state_shares": {"O": 0.39, "Si": 0.0, "Hf": 0.6, "Th": 0.0, "Be": 0.0}, "threshold_shift_V": 0.353, "largest_force_left_eV_per_angstrom": 0.075, "dopants": {"Be": {"effective_coordination_number": 3.06, "oxygen_bond_angstrom": 1.549, "share_of_its_oxygens_on_Si": 0.2, "share_of_its_oxygens_on_Hf": 0.73}, "Th": {"effective_coordination_number": 5.31, "oxygen_bond_angstrom": 2.321, "share_of_its_oxygens_on_Si": 0.42, "share_of_its_oxygens_on_Hf": 0.67}}, "Si_O_Si_bridges": 43, "oxygens_on_one_Si": 10, "O_O_bonds": 0}, "structure_from_the_learned_potentials": {"cell_angstrom": [10.5, 10.5, 28.0], "elements": "O Si O O O O O O O O O O O Si Si Si O O Si Si O O O O Si Si O Si Si O Si O Si O O O O Si O Si Si O O O Si O O O O O Si O O O O O O O Si O Si O Si O O Si Si Si Si O O O O Hf O O O Hf O O O Hf O O Hf O O Hf Hf O O Hf O O O O Hf O O O O Hf Hf O Hf O Hf Hf O Hf O O O Hf O O Hf O O Hf O O O Hf Hf O Hf O O O O Hf Hf O O Hf O O O O O Hf O O O O Th O O Be Be O Be Be O O O O Be Be O Th", "tags": "100110001110111100110010000011100110110001111101011010011110000111001100121121222111221122211111122121222221211212221121221121112212211221112221111111111111111111", "positions_angstrom": [[8.188, 1.054, 11.513], [8.002, 7.991, 6.016], [7.133, 3.147, 7.386], [7.836, 6.613, 9.452], [3.145, 4.493, 10.619], [8.863, 3.274, 5.479], [6.727, 7.056, 5.629], [1.797, 2.548, 8.465], [9.554, 7.251, 12.496], [5.591, 4.559, 16.99], [1.274, 8.43, 11.836], [3.029, 1.208, 6.551], [2.705, 1.383, 16.942], [4.921, 0.28, 12.177], [8.246, 3.569, 13.747], [5.729, 9.314, 14.624], [7.755, 9.486, 5.354], [6.931, 1.698, 5.13], [4.283, 5.374, 11.414], [2.312, 7.534, 10.985], [6.109, 5.636, 7.762], [7.339, 0.576, 7.49], [0.589, 4.094, 9.733], [2.779, 5.827, 8.367], [5.842, 5.8, 6.174], [6.678, 1.872, 8.257], [9.803, 2.257, 7.934], [6.895, 0.259, 5.931], [4.39, 9.001, 9.516], [0.754, 6.532, 14.428], [9.744, 6.258, 13.791], [10.271, 7.116, 8.147], [10.006, 3.238, 6.616], [3.56, 0.507, 12.996], [4.751, 4.814, 12.842], [5.298, 10.439, 5.933], [5.566, 5.522, 10.406], [7.055, 2.19, 11.356], [10.113, 4.796, 7.062], [2.876, 5.554, 6.767], [8.895, 7.682, 8.805], [7.011, 2.36, 9.744], [7.506, 3.453, 12.277], [4.819, 9.945, 10.77], [10.145, 8.476, 11.616], [8.612, 2.087, 14.294], [8.03, 8.326, 7.6], [1.335, 6.377, 10.426], [1.516, 6.285, 6.182], [5.558, 7.735, 14.346], [9.797, 1.0, 11.59], [4.183, 9.732, 8.099], [5.596, 1.708, 11.819], [0.881, 2.665, 5.967], [4.234, 6.1, 6.044], [9.489, 8.511, 10.112], [3.575, 6.839, 11.736], [2.912, 8.44, 9.813], [1.938, 5.076, 9.682], [3.01, 3.944, 6.574], [10.464, 6.344, 6.723], [6.355, 4.455, 5.359], [4.367, 0.51, 7.137], [9.474, 4.656, 13.53], [0.007, 1.308, 10.149], [6.234, 6.392, 9.211], [2.219, 2.569, 6.886], [7.271, 3.165, 5.774], [0.355, 2.548, 9.175], [5.492, 7.841, 9.265], [9.401, 7.14, 5.717], [5.075, 1.674, 8.039], [0.348, 8.915, 15.536], [9.107, 10.133, 22.442], [2.329, 9.348, 17.791], [5.764, 2.043, 17.273], [5.607, 8.669, 21.049], [3.012, 1.154, 14.832], [2.107, 0.892, 20.862], [2.108, 3.417, 21.051], [7.358, 0.926, 22.818], [9.062, 5.85, 18.802], [7.22, 4.066, 14.946], [0.311, 7.269, 19.238], [7.356, 7.55, 21.339], [3.855, 6.177, 22.81], [7.067, 9.516, 15.585], [3.934, 3.143, 17.375], [2.107, 10.134, 22.444], [3.858, 8.985, 22.87], [9.105, 0.886, 20.86], [5.787, 0.798, 18.797], [7.454, 2.106, 19.194], [5.687, 7.176, 16.991], [5.281, 9.574, 17.91], [7.317, 4.719, 18.876], [7.417, 3.402, 17.248], [3.857, 0.927, 22.814], [2.107, 8.667, 21.052], [7.454, 10.072, 18.987], [5.608, 6.143, 20.857], [2.101, 5.679, 18.762], [3.857, 2.302, 21.343], [9.107, 3.412, 21.054], [5.607, 4.886, 22.439], [7.354, 3.736, 22.869], [3.856, 7.553, 21.341], [7.253, 8.66, 17.552], [7.356, 8.984, 22.866], [3.852, 8.384, 16.954], [3.873, 1.777, 19.167], [0.358, 3.734, 22.869], [8.917, 4.828, 16.941], [5.608, 10.135, 22.442], [9.109, 8.664, 21.051], [0.354, 6.175, 22.819], [9.106, 0.769, 18.681], [3.801, 7.207, 18.916], [9.11, 6.136, 20.858], [2.043, 0.673, 18.692], [2.101, 6.141, 20.86], [3.858, 3.736, 22.869], [2.778, 7.772, 15.299], [0.347, 8.496, 17.573], [0.356, 7.547, 21.344], [0.219, 4.713, 19.091], [5.561, 5.9, 18.67], [4.123, 2.83, 15.32], [0.358, 8.983, 22.87], [7.356, 6.178, 22.81], [8.832, 1.853, 16.993], [2.107, 4.885, 22.442], [7.356, 2.299, 21.344], [9.106, 9.756, 17.197], [0.306, 10.086, 18.912], [0.357, 2.298, 21.343], [5.607, 3.419, 21.048], [7.269, 7.298, 19.177], [1.993, 3.846, 17.669], [0.444, 2.064, 19.06], [5.61, 0.893, 20.862], [9.107, 4.884, 22.443], [0.355, 0.924, 22.814], [5.976, 10.069, 13.214], [1.599, 6.654, 17.098], [4.396, 9.905, 15.429], [5.484, 5.615, 14.798], [9.892, 9.974, 12.271], [3.211, 5.181, 15.318], [3.094, 3.813, 14.624], [8.865, 6.17, 16.198], [8.564, 6.66, 14.825], [0.883, 2.162, 13.669], [2.137, 6.279, 15.573], [0.949, 0.93, 14.713], [3.953, 4.652, 18.902], [9.011, 7.285, 17.297], [10.46, 2.072, 12.528], [0.73, 3.448, 18.412], [1.312, 7.99, 14.808], [2.161, 2.894, 13.92], [9.326, 0.205, 15.065]]}, "structure_after_r2SCAN": {"cell_angstrom": [10.5, 10.5, 28.0], "elements": "O Si O O O O O O O O O O O Si Si Si O O Si Si O O O O Si Si O Si Si O Si O Si O O O O Si O Si Si O O O Si O O O O O Si O O O O O O O Si O Si O Si O O Si Si Si Si O O O O Hf O O O Hf O O O Hf O O Hf O O Hf Hf O O Hf O O O O Hf O O O O Hf Hf O Hf O Hf Hf O Hf O O O Hf O O Hf O O Hf O O O Hf Hf O Hf O O O O Hf Hf O O Hf O O O O O Hf O O O O Th O O Be Be O Be Be O O O O Be Be O Th", "tags": "100110001110111100110010000011100110110001111101011010011110000111001100121121222111221122211111122121222221211212221121221121112212211221112221111111111111111111", "positions_angstrom": [[8.155, 1.054, 11.496], [8.002, 7.991, 6.016], [7.133, 3.147, 7.386], [7.832, 6.626, 9.467], [3.121, 4.467, 10.586], [8.863, 3.274, 5.479], [6.727, 7.056, 5.629], [1.797, 2.548, 8.465], [9.499, 7.278, 12.408], [5.537, 4.598, 16.843], [1.26, 8.417, 11.842], [3.029, 1.208, 6.551], [2.637, 1.419, 16.786], [4.887, 0.338, 12.092], [8.217, 3.597, 13.656], [5.656, 9.354, 14.509], [7.755, 9.486, 5.354], [6.931, 1.698, 5.13], [4.257, 5.347, 11.37], [2.294, 7.526, 10.969], [6.109, 5.636, 7.762], [7.339, 0.576, 7.49], [0.567, 4.087, 9.725], [2.779, 5.827, 8.367], [5.842, 5.8, 6.174], [6.678, 1.872, 8.257], [9.803, 2.257, 7.934], [6.895, 0.259, 5.931], [4.381, 8.993, 9.504], [0.7, 6.555, 14.322], [9.697, 6.271, 13.687], [10.271, 7.116, 8.147], [10.006, 3.238, 6.616], [3.503, 0.55, 12.874], [4.693, 4.762, 12.799], [5.298, 10.439, 5.933], [5.559, 5.506, 10.392], [7.038, 2.207, 11.318], [10.113, 4.796, 7.062], [2.876, 5.554, 6.767], [8.895, 7.682, 8.805], [7.041, 2.38, 9.719], [7.485, 3.497, 12.19], [4.842, 9.962, 10.721], [10.14, 8.502, 11.568], [8.591, 2.119, 14.178], [8.03, 8.326, 7.6], [1.318, 6.374, 10.405], [1.516, 6.285, 6.182], [5.493, 7.79, 14.175], [9.769, 1.015, 11.529], [4.183, 9.732, 8.099], [5.555, 1.769, 11.742], [0.881, 2.665, 5.967], [4.234, 6.1, 6.044], [9.494, 8.559, 10.071], [3.555, 6.813, 11.702], [2.894, 8.463, 9.822], [1.918, 5.069, 9.664], [3.01, 3.944, 6.574], [10.464, 6.344, 6.723], [6.355, 4.455, 5.359], [4.367, 0.51, 7.137], [9.451, 4.67, 13.437], [-0.003, 1.26, 10.092], [6.232, 6.39, 9.208], [2.219, 2.569, 6.886], [7.271, 3.165, 5.774], [0.351, 2.542, 9.168], [5.47, 7.825, 9.256], [9.401, 7.14, 5.717], [5.075, 1.674, 8.039], [0.299, 8.948, 15.392], [9.034, 10.154, 22.279], [2.27, 9.388, 17.659], [5.695, 2.076, 17.112], [5.534, 8.69, 20.885], [2.925, 1.213, 14.692], [2.034, 0.913, 20.699], [2.035, 3.438, 20.887], [7.284, 0.947, 22.654], [9.001, 5.867, 18.645], [7.178, 4.081, 14.844], [0.24, 7.303, 19.081], [7.283, 7.571, 21.175], [3.782, 6.198, 22.646], [6.988, 9.537, 15.478], [3.864, 3.186, 17.202], [2.034, 10.155, 22.28], [3.785, 9.006, 22.706], [9.032, 0.907, 20.696], [5.706, 0.832, 18.631], [7.374, 2.135, 19.041], [5.615, 7.207, 16.839], [5.202, 9.598, 17.774], [7.257, 4.746, 18.72], [7.353, 3.423, 17.084], [3.784, 0.948, 22.65], [2.034, 8.688, 20.888], [7.374, 10.112, 18.833], [5.535, 6.164, 20.694], [2.041, 5.7, 18.609], [3.784, 2.323, 21.18], [9.034, 3.433, 20.89], [5.534, 4.907, 22.276], [7.281, 3.757, 22.705], [3.782, 7.574, 21.177], [7.179, 8.693, 17.418], [7.283, 9.005, 22.702], [3.776, 8.412, 16.816], [3.802, 1.817, 19.01], [0.285, 3.754, 22.705], [8.881, 4.838, 16.797], [5.535, 10.156, 22.279], [9.036, 8.684, 20.887], [0.281, 6.196, 22.655], [9.031, 0.795, 18.524], [3.741, 7.236, 18.788], [9.037, 6.157, 20.694], [1.971, 0.717, 18.534], [2.028, 6.162, 20.696], [3.784, 3.757, 22.705], [2.72, 7.813, 15.14], [0.281, 8.535, 17.431], [0.283, 7.568, 21.18], [0.155, 4.742, 18.948], [5.502, 5.924, 18.515], [4.073, 2.856, 15.161], [0.284, 9.004, 22.707], [7.283, 6.198, 22.646], [8.746, 1.866, 16.844], [2.034, 4.906, 22.278], [7.283, 2.32, 21.18], [9.039, 9.764, 17.064], [0.241, 10.127, 18.756], [0.284, 2.319, 21.179], [5.534, 3.44, 20.885], [7.202, 7.324, 19.026], [1.922, 3.877, 17.519], [0.371, 2.104, 18.896], [5.536, 0.914, 20.698], [9.034, 4.905, 22.279], [0.282, 0.945, 22.651], [5.947, 10.164, 13.144], [1.572, 6.711, 16.961], [4.32, 9.933, 15.307], [5.444, 5.672, 14.69], [9.888, 9.997, 12.227], [3.172, 5.213, 15.217], [3.075, 3.868, 14.455], [8.814, 6.181, 16.062], [8.487, 6.661, 14.691], [0.803, 2.226, 13.575], [2.096, 6.318, 15.431], [0.861, 0.992, 14.59], [3.892, 4.681, 18.746], [8.95, 7.3, 17.142], [10.42, 2.144, 12.401], [0.652, 3.484, 18.248], [1.266, 8.031, 14.65], [2.073, 2.971, 13.814], [9.252, 0.209, 14.926]]}, "run_times": ["melt and quench of 2 cells with the learned potential PET-MAD, 64 runs (162 atoms): 2,350 to 7,315 s each on 4 vCPUs (AMD EPYC, Intel Xeon).", "r²SCAN relaxation, 128 runs (162 atoms): 141 to 1,270 s each on 16 vCPUs (AMD EPYC, Intel Xeon).", "HSE06 single point, 4 runs (162 atoms): 645 to 1,052 s each on 16 vCPUs (AMD EPYC, Intel Xeon)."]}